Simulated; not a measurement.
{"formula": "V5Ga4", "space_group": "I4/mmm", "property": "Bader charges", "method": {"name": "r²SCAN, with Bader's analysis of the density", "program": "our DFT code", "known_error": "In our tests on over 100 crystals, our DFT code's and VASP's mean charges of an element differed by 0.01 e in the median, and by about 0.3 e at most, in perchlorates, where our DFT code's match a calculation with all the electrons."}, "notes": ["A Bader charge is not an oxidation state: in a salt it's usually smaller, and in an alloy it also counts how the atoms share the space.", "Our own script averages the atoms' charges, and gives any maximum of the density on a bond between two like atoms of a non-metal or metalloid to those atoms.", "Electrons between the atoms, as in an electride, count as an atom's unless the density has a maximum there."], "caution": "The crystal's structure or ground state is in some doubt; see the notes after the results.", "structure": {"cell": {"a": 8.601, "c": 3.411}, "sites": [["V", "2a", 0, 0, 0], ["V", "8h", 0.3278, 0.3278, 0], ["Ga", "8i", 0.3177, 0, 0]], "relaxed_in": "r²SCAN", "starting_structure": "a calculated one from the Alexandria database"}, "values": {"mean_charges_e": {"V": 0.47, "Ga": -0.59}, "mean_basin_volumes_Å3": {"V": 12.1, "Ga": 16.4}}, "ground_state": {"method": "r²SCAN", "program": "our DFT code", "energy_above_hull_meV_per_atom": 105, "magnetic_order": "antiferromagnetic", "kind_of_order_is_decided_in_this_method": false}, "notes_on_the_results": {"notes": ["The remaining notes are on the crystal's structure and ground state.", "Another structure of this formula, one built by analogy with a form of Nb₅Ga₄, in space group P6_3/mcm, lies 62 meV per atom below the crystal.", "The magnetic order is undecided, since the lowest states are too close to rank with confidence. DFT often gives a metal weak moments that the real one lacks, so this one's may not be real."]}, "run_times": {"this_property": ["Our DFT code, r²SCAN single point with Bader charges (18 atoms, 320 k-points, spin-polarised): 93 s on 16 vCPUs (Intel Xeon)."]}}